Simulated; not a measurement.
{"formula": "MoAl", "space_group": "P4/nmm", "property": "Bader charges", "method": {"name": "r²SCAN, with Bader's analysis of the density", "program": "our DFT code", "known_error": "In our tests on over 100 crystals, our DFT code's and VASP's mean charges of an element differed by 0.01 e in the median, and by about 0.3 e at most, in perchlorates, where our DFT code's match a calculation with all the electrons."}, "notes": ["A Bader charge is not an oxidation state: in a salt it's usually smaller, and in an alloy it also counts how the atoms share the space.", "Our own script averages the atoms' charges, and gives any maximum of the density on a bond between two like atoms of a non-metal or metalloid to those atoms.", "Electrons between the atoms, as in an electride, count as an atom's unless the density has a maximum there."], "values": {"mean_charges_e": {"Mo": -0.69, "Al": 0.69}, "mean_basin_volumes_Å3": {"Mo": 18.9, "Al": 11.5}}, "structure": {"origin_choice": 2, "cell": {"a": 3.215, "c": 5.894}, "sites": [["Mo", "2c", 0.25, 0.25, 0.1161], ["Al", "2c", 0.25, 0.25, 0.6267]], "relaxed_in": "r²SCAN", "starting_structure": "a calculated one from the Alexandria database"}, "ground_state": {"method": "r²SCAN", "program": "our DFT code", "energy_above_hull_meV_per_atom": 67, "magnetic_order": "none"}, "run_times": {"this_property": ["Our DFT code, r²SCAN single point with Bader charges (4 atoms, 3,388 k-points): 23 s on 4 vCPUs (AMD EPYC)."]}}